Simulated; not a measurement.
{"formula": "NbW2Mo", "space_group": "Immm", "property": "optical response and colour of a metal", "method": {"name": "r²SCAN", "program": "dft", "known_error": "In our tests on 21 metals, its reflectance near 633 nm missed the measured one by 4 percentage points in the median, but by 19 to 28 in copper, TiN and AuAl₂, and in an earlier test by 38 in VN."}, "notes": ["The spectrum is that of independent particles, without local fields or spin–orbit coupling. The free electrons' damping isn't calculated, but taken as 0.1 eV. The transitions between bands are smeared by 0.1 eV, and their lifetimes, which would smooth peaks and dips, are left out.", "A reflectance is a flat surface's at normal incidence, and the colour is that of its mirror reflection in daylight. They and ε are means over polarisations. The film is free-standing and has that mean ε, and the sunlight is AM1.5G. The sphere is far smaller than the wavelength, and a value for a range is a mean over photon energy.", "The lowest plasmon is taken as the first energy at which ε₁ rises through zero with an ε₂ under 2, or under 5 if that zero is sharp. The strongest peak of energy loss can lie far higher. Over 8 eV ε₁ often grazes zero, so the plasmon can be many eV wide, and another zero could have counted. Its energy hasn't been tested against measurement."], "caution": "The crystal's structure or ground state is in some doubt; see the notes after the results.", "values": {"unscreened_plasma_energy_of_free_electrons_eV": 7.24, "least_unscreened_plasma_energy_over_polarisations_eV": 7.16, "polarisation_of_plasmon_and_onset": "none, as they are those of the mean ε", "lowest_plasmon_eV": 10.7, "interband_onset_eV": null, "reflectance_percent": {"450 nm": 55, "550 nm": 56, "633 nm": 59, "650 nm": 59}, "permittivity_at_633_nm": {"ε1": -1.8, "ε2": 25}, "interband_ε2": {"0.5 eV": 33, "0.75 eV": 27, "1 eV": 33, "1.25 eV": 34, "1.5 eV": 32, "2 eV": 24, "3 eV": 22, "5 eV": 24}, "plasmonic_quality_−ε1/ε2_at_633_nm": 0.07, "colour_CIELAB": {"L*": 80, "a*": 2, "b*": 2, "C*": 2}, "sunlight_absorbed_by_an_opaque_piece_percent": 36, "daylight_through_a_10_nm_film_percent": 18, "width_of_hyperbolic_range_eV": 0.0, "absorption_of_a_small_sphere_in_water_um2_per_um3": {"400 to 700 nm": 11, "700 to 1350 nm": 4.1}, "mean_interband_ε2_from_800_to_2500_nm": 32}, "structure": {"cell": {"a": 3.189, "b": 4.499, "c": 9.075}, "sites": [["Nb", "2a", 0, 0, 0], ["W", "4j", 0.5, 0, 0.2534], ["Mo", "2c", 0.5, 0.5, 0]], "relaxed_in": "r²SCAN", "starting_structure": "a calculated one, made by putting other elements into a structure from the Materials Project or the Crystallography Open Database and relaxing it with the learned potential PET-OMat"}, "ground_state": {"method": "r²SCAN", "program": "dft", "energy_above_hull_meV_per_atom": 9, "magnetic_order": "none"}, "notes_on_the_results": {"notes": ["The free electrons' plasma energy is 7.24 eV (7.3 along a, 7.2 along b and 7.2 along c). The mean ε₁ first rises through zero at 2.16 eV, but with an ε₂ of 24 that is too damped to count as a plasmon. The lowest zero that is sharp, or has little loss, is the plasmon at 10.70 eV.", "Up to 8 eV, the mean ε₂ of the transitions between bands has local peaks of 34 at 1.2 eV and 26 at 5.2 eV. It is already over 1 at 0.3 eV, the lowest energy that is looked at, so no onset is given. A clear window, in which it stays under 1 just above the plasmon, is looked for only where the plasmon lies under 5 eV.", "At 633 nm, depending on the polarisation, it reflects 59% along a, 60% along b and 57% along c, a contrast of 2 points by the unrounded values.", "The absorption of a small sphere of it in water has no strong, clear peak between 0.5 and 5 eV, but rises to 22 μm² per μm³ by 5 eV. The sphere's plasmon needs ε₁ near −3.5 and a small ε₂.", "From 1.98 eV to 2.24 eV, ε₁ is negative for one polarisation and positive for another, and that is the widest of several such stretches. But to count as hyperbolic it has to be larger in size than ε₂ in both, and no such range is 0.05 eV wide. Within that stretch it comes nearest at 2.15 eV, where ε is −0.36 + 24i along a, −1.1 + 23i along b and 1.1 + 24i along c.", "The remaining notes are on the crystal's structure and ground state.", "Another structure of this formula, one from OQMD in space group F-43m, lies 8 meV per atom below the crystal."]}, "run_times": {"this_property": ["r²SCAN single point with independent-particle optics (4 atoms, 960 k-points, 480-point k-mesh for the optics, 70 bands, k·p interpolation between the k-points): 72 s on 4 vCPUs (AMD EPYC)."]}}